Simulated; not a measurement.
{"material": "amorphous SiO₂/largely crystalline HfO₂ with an oxide layer of Sc, at 3.6×10¹⁴ cations/cm²", "family": "thinner and thicker dipole layers between amorphous silica and largely crystalline hafnia", "design": {"dopant": "Sc", "codopant": null, "share": 50, "cations": 4}, "added_cations_1e14_per_cm2": {"Sc": 3.63}, "method": "Learned potentials made this structure. NEP89 quenched the two films, and PET-MAD relaxed them, and then, with every mass set to 25 u, melted the middle of the stack at 5000 K, held it at 3200 K for 4.5 ps, cooled it to 1400 K in 9 ps and then to 100 K, and relaxed it. r²SCAN at 500 eV (PAW, Γ point, dipole correction) then relaxed it for up to 12 steps, towards 0.12 eV/Å. Atoms tagged 0 stayed where the potentials put them, and those tagged 2 moved as one body. The undoped stacks' and crystalline oxides' values were calculated beforehand in the DFT code, with the same PAW files. A threshold shift is the vacuum step of a blank, which is the same stack with a layer of HfO₂, less this stack's. The blank's layer has as many cations as this one. What HSE06 adds to the blank is taken from a blank with eight. No cell was tested for whether bonds still join the silica to the hafnia.", "check_against_measurements": "At this dose the method failed its check. With La, Al and Y, mean shifts from the blank were 0.165 V off, where predicting no shift gives 0.166, though the three came out in the measured order. From the stack with no layer, which wasn't the check's zero, they were 0.05 V off. The measured values were interpolated or scaled from other doses, and the other elements and quantities are unchecked at this one. Measured with Sc alone, in other stacks: −0.05 V for a whole film of its oxide, with fixed charge taken out (Adachi et al., ECS Transactions 11(4), 157, 2007).", "limits": "There is no silicon channel, gate metal or fixed charge, and the layer was put at the interface by hand. The potentials have no explicit long-range electrostatics. PET-MAD's energies favour large dipoles more than r²SCAN's do, so it probably exaggerates differences between layers. The slab's free faces can set its gap. The melt's height is fixed by an assumed volume for each oxide, which the added thickness mostly repeats.", "note": "This is one small glass. Its step scatters from glass to glass by 0.6 to 1.2 V, depending on the layer, so only the mean of many is a prediction. A state's shares are as the DFT code divides it among the atoms, and another division would give other shares.", "zero_of_the_shifts": "The blank only adds HfO₂ to HfO₂, which should shift nothing, yet its vacuum step lies 0.21 ± 0.05 V from that of the stack with no layer, for an unknown cause. So the zero of these shifts is unsure by about that much, and those from the blank were mostly more negative than the measured ones. This layer's mean shift is negative from the blank and positive from the stack with no layer, so the calculation doesn't show which way it moves a threshold.", "threshold_shift_of_all_cells_V": {"mean": -0.007, "standard_error": 0.067, "cells": 128, "mean_from_the_stack_with_no_layer": 0.206}, "r2SCAN": {"vacuum_step_hafnia_less_silica_eV": -2.142, "slab_gap_eV": 4.177, "highest_filled_state_shares": {"Si": 0.01, "O": 0.92, "Hf": 0.05, "Sc": 0.02}, "lowest_empty_state_shares": {"Si": 0.0, "O": 0.4, "Hf": 0.6, "Sc": 0.0}, "threshold_shift_V": 0.597, "largest_force_left_eV_per_angstrom": 0.21, "dopants": {"Sc": {"effective_coordination_number": 4.62, "oxygen_bond_angstrom": 2.067, "share_of_its_oxygens_on_Si": 0.41, "share_of_its_oxygens_on_Hf": 0.59}}, "Si_O_Si_bridges": 43, "oxygens_on_one_Si": 10, "O_O_bonds": 0}, "structure_from_the_learned_potentials": {"cell_angstrom": [10.5, 10.5, 28.0], "elements": "Si O Si Si Si O O O O Si O O Si O O O O O Si O O Si O O Si Si O Si O Si O O O O Si O O Si O Si O O O Si Si O Si Si Si O Si O O O Si O O O O O O O O Si O O O O O Si O O O Hf Hf Hf Hf Hf Hf O Hf O Hf O O O O O Hf Hf O O O O Hf O O O Hf O O O O O Hf O O O O Hf Hf Hf Hf O O O O O O O O Hf O Hf O O O Hf O O O O Hf O O O O Hf O Hf O O Hf O O Sc O O Sc O Sc Sc O O", "tags": "1111011000111011111000110010011000100100011110010011110001100100001101111212212111112121222112222111121212112122121122111121122111221122222212221111111111", "positions_angstrom": [[8.644, 8.37, 14.157], [9.875, 0.148, 12.107], [6.518, 7.71, 12.029], [2.659, 7.893, 9.512], [8.864, 7.868, 6.547], [0.202, 2.933, 12.693], [2.049, 7.498, 10.948], [5.533, 2.681, 6.884], [7.373, 4.471, 6.244], [2.384, 2.802, 9.1], [7.681, 9.647, 14.576], [9.28, 3.82, 10.524], [4.87, 5.073, 12.022], [10.433, 10.126, 8.775], [4.922, 0.603, 13.558], [8.67, 1.036, 9.995], [8.774, 8.883, 10.381], [3.187, 1.604, 9.824], [8.001, 7.644, 9.639], [9.747, 3.645, 5.596], [7.304, 3.575, 8.689], [9.928, 2.061, 5.976], [6.005, 6.231, 12.457], [10.203, 8.972, 14.128], [4.35, 5.27, 9.004], [6.373, 3.944, 7.395], [3.286, 9.379, 9.54], [0.784, 9.171, 7.763], [3.167, 4.187, 8.885], [1.916, 6.31, 12.023], [0.801, 5.208, 11.609], [6.188, 0.344, 5.866], [8.029, 0.079, 7.711], [1.421, 7.861, 8.449], [0.234, 3.718, 11.244], [2.064, 2.247, 7.637], [4.922, 0.519, 8.218], [5.662, 10.402, 12.306], [10.311, 8.581, 6.626], [8.949, 4.845, 6.377], [3.718, 6.763, 9.084], [1.388, 7.043, 13.375], [7.988, 7.834, 12.756], [8.552, 4.552, 9.278], [4.098, 0.291, 9.598], [1.906, 10.106, 7.08], [2.13, 1.106, 6.503], [8.638, 10.367, 11.148], [5.07, 1.144, 6.718], [5.334, 5.141, 7.736], [6.557, 9.71, 15.726], [5.458, 8.786, 12.56], [5.029, 0.275, 10.879], [8.282, 6.047, 9.894], [7.746, 10.481, 6.105], [3.649, 1.097, 5.92], [9.071, 6.394, 5.872], [5.09, 4.893, 10.417], [5.328, 4.004, 13.109], [9.815, 1.931, 7.605], [0.899, 1.515, 5.505], [5.03, 9.246, 15.579], [9.45, 4.824, 7.934], [9.256, 0.728, 8.544], [8.181, 7.773, 8.032], [7.981, 8.925, 5.666], [3.342, 5.592, 12.243], [7.261, 0.064, 11.997], [8.751, 1.072, 5.388], [1.309, 8.5, 14.082], [6.554, 7.788, 10.399], [1.151, 3.046, 10.106], [1.949, 9.85, 13.438], [7.019, 9.08, 22.183], [5.357, 7.213, 16.992], [8.769, 6.496, 21.084], [5.266, 1.244, 21.081], [3.496, 4.858, 18.453], [5.266, 6.494, 21.085], [3.595, 3.373, 16.894], [7.046, 4.68, 18.526], [6.77, 0.57, 16.674], [8.811, 2.103, 17.086], [0.058, 6.105, 16.96], [1.765, 10.375, 22.552], [5.252, 3.645, 18.773], [0.022, 5.088, 20.604], [1.726, 6.17, 18.97], [0.018, 9.083, 22.184], [1.766, 6.494, 21.088], [0.014, 10.337, 20.599], [0.02, 0.922, 17.112], [8.424, 4.522, 14.353], [3.515, 10.332, 20.597], [0.018, 3.831, 22.185], [7.018, 2.358, 20.793], [1.765, 2.681, 22.609], [5.267, 6.143, 18.877], [8.817, 7.349, 17.272], [1.898, 8.934, 18.506], [8.854, 3.588, 18.524], [8.769, 7.932, 22.611], [8.692, 8.88, 18.782], [5.266, 10.373, 22.554], [6.952, 9.938, 18.577], [0.018, 7.613, 20.793], [7.112, 6.048, 17.124], [1.774, 1.508, 15.038], [8.765, 10.374, 22.558], [1.622, 7.432, 17.223], [8.768, 1.245, 21.083], [3.518, 9.081, 22.182], [0.038, 10.004, 18.492], [1.767, 7.934, 22.612], [5.166, 8.896, 18.421], [6.955, 3.17, 16.88], [7.019, 10.331, 20.598], [3.516, 7.607, 20.796], [1.821, 0.974, 18.887], [7.106, 8.605, 16.851], [5.438, 6.388, 15.234], [5.21, 2.22, 17.343], [0.017, 2.365, 20.79], [1.843, 2.075, 17.058], [8.843, 6.12, 18.972], [7.018, 7.607, 20.794], [8.764, 5.123, 22.555], [10.005, 3.57, 14.542], [8.568, 0.942, 18.79], [2.125, 8.421, 15.481], [5.267, 2.681, 22.608], [3.514, 5.08, 20.602], [0.056, 4.764, 18.468], [5.345, 0.972, 18.942], [7.015, 5.081, 20.6], [3.516, 2.358, 20.794], [5.265, 5.122, 22.558], [3.516, 3.829, 22.185], [8.769, 2.682, 22.611], [1.764, 1.246, 21.08], [3.614, 0.798, 16.827], [5.268, 7.932, 22.608], [7.018, 3.829, 22.183], [1.767, 5.124, 22.564], [1.74, 3.656, 18.511], [6.516, 5.141, 14.295], [0.011, 3.445, 16.562], [9.276, 1.819, 14.912], [3.442, 0.031, 14.781], [10.404, 8.622, 17.015], [3.553, 10.125, 18.584], [0.288, 0.716, 13.694], [8.649, 7.204, 15.222], [3.426, 6.413, 17.082]]}, "structure_after_r2SCAN": {"cell_angstrom": [10.5, 10.5, 28.0], "elements": "Si O Si Si Si O O O O Si O O Si O O O O O Si O O Si O O Si Si O Si O Si O O O O Si O O Si O Si O O O Si Si O Si Si Si O Si O O O Si O O O O O O O O Si O O O O O Si O O O Hf Hf Hf Hf Hf Hf O Hf O Hf O O O O O Hf Hf O O O O Hf O O O Hf O O O O O Hf O O O O Hf Hf Hf Hf O O O O O O O O Hf O Hf O O O Hf O O O O Hf O O O O Hf O Hf O O Hf O O Sc O O Sc O Sc Sc O O", "tags": "1111011000111011111000110010011000100100011110010011110001100100001101111212212111112121222112222111121212112122121122111121122111221122222212221111111111", "positions_angstrom": [[8.478, 7.783, 14.034], [9.898, -0.053, 12.203], [6.404, 7.582, 11.887], [2.669, 7.905, 9.511], [8.864, 7.868, 6.547], [0.085, 3.188, 12.647], [2.168, 7.493, 10.996], [5.533, 2.681, 6.884], [7.373, 4.471, 6.244], [2.384, 2.802, 9.1], [7.604, 9.059, 14.582], [9.207, 3.736, 10.458], [4.843, 4.922, 11.927], [10.433, 10.126, 8.775], [4.849, 0.52, 13.469], [8.725, 0.988, 10.041], [8.708, 8.853, 10.396], [3.233, 1.631, 9.836], [7.982, 7.614, 9.619], [9.747, 3.645, 5.596], [7.304, 3.575, 8.689], [9.928, 2.061, 5.976], [5.78, 6.2, 12.435], [10.057, 8.277, 14.125], [4.35, 5.27, 9.004], [6.373, 3.944, 7.395], [3.284, 9.399, 9.558], [0.784, 9.171, 7.763], [3.167, 4.187, 8.885], [1.904, 6.104, 11.786], [0.786, 5.224, 11.051], [6.188, 0.344, 5.866], [8.029, 0.079, 7.711], [1.421, 7.861, 8.449], [0.182, 3.714, 11.113], [2.064, 2.247, 7.637], [4.922, 0.519, 8.218], [5.699, 10.38, 12.249], [10.311, 8.581, 6.626], [8.949, 4.845, 6.377], [3.718, 6.763, 9.084], [1.263, 6.507, 13.212], [7.915, 7.531, 12.548], [8.531, 4.55, 9.256], [4.113, 0.307, 9.593], [1.906, 10.106, 7.08], [2.13, 1.106, 6.503], [8.665, 10.317, 11.189], [5.07, 1.144, 6.718], [5.334, 5.141, 7.736], [6.319, 9.02, 15.561], [5.487, 8.762, 12.446], [5.13, 0.275, 10.81], [8.297, 6.034, 9.902], [7.746, 10.481, 6.105], [3.649, 1.097, 5.92], [9.071, 6.394, 5.872], [5.169, 4.847, 10.341], [5.42, 3.844, 12.936], [9.815, 1.931, 7.605], [0.899, 1.515, 5.505], [4.799, 8.877, 15.183], [9.45, 4.824, 7.934], [9.256, 0.728, 8.544], [8.181, 7.773, 8.032], [7.981, 8.925, 5.666], [3.256, 5.259, 12.043], [7.31, 0.059, 12.079], [8.751, 1.072, 5.388], [1.196, 7.82, 14.103], [6.475, 7.698, 10.271], [1.098, 2.89, 10.067], [1.826, 9.223, 13.619], [6.682, 8.13, 22.038], [5.001, 6.355, 16.934], [8.432, 5.545, 20.939], [4.929, 0.294, 20.936], [3.174, 3.959, 18.336], [4.93, 5.543, 20.94], [3.296, 2.556, 16.785], [6.737, 3.811, 18.361], [6.548, -0.204, 16.618], [8.512, 1.283, 16.919], [-0.318, 5.233, 16.786], [1.428, 9.424, 22.407], [4.935, 2.761, 18.68], [-0.315, 4.137, 20.459], [1.357, 5.26, 18.841], [-0.319, 8.132, 22.038], [1.43, 5.544, 20.943], [-0.323, 9.386, 20.454], [-0.279, 0.0, 16.807], [8.162, 3.864, 14.546], [3.178, 9.381, 20.452], [-0.319, 2.88, 22.04], [6.682, 1.407, 20.648], [1.428, 1.73, 22.464], [4.988, 5.235, 18.757], [8.452, 6.487, 17.091], [1.53, 8.057, 18.4], [8.536, 2.695, 18.426], [8.432, 6.981, 22.466], [8.303, 7.956, 18.599], [4.93, 9.422, 22.409], [6.624, 9.078, 18.416], [-0.318, 6.662, 20.648], [6.758, 5.178, 16.891], [1.502, 1.037, 14.899], [8.428, 9.423, 22.413], [1.265, 6.536, 17.146], [8.432, 0.294, 20.938], [3.181, 8.13, 22.037], [-0.323, 9.159, 18.311], [1.43, 6.984, 22.467], [4.788, 8.054, 18.194], [6.655, 2.322, 16.82], [6.682, 9.38, 20.453], [3.18, 6.656, 20.651], [1.428, 0.083, 18.731], [6.709, 7.802, 16.64], [5.061, 5.916, 15.08], [4.909, 1.382, 17.251], [-0.32, 1.414, 20.645], [1.516, 1.292, 16.95], [8.472, 5.23, 18.792], [6.681, 6.657, 20.649], [8.427, 4.172, 22.41], [9.773, 2.991, 14.479], [8.339, 0.021, 18.636], [1.868, 7.492, 15.505], [4.93, 1.73, 22.462], [3.177, 4.129, 20.457], [-0.281, 3.882, 18.321], [5.008, 0.073, 18.807], [6.678, 4.131, 20.454], [3.18, 1.407, 20.649], [4.928, 4.171, 22.412], [3.179, 2.878, 22.04], [8.432, 1.731, 22.466], [1.428, 0.296, 20.935], [3.268, 0.024, 16.694], [4.931, 6.981, 22.463], [6.681, 2.878, 22.038], [1.43, 4.173, 22.419], [1.433, 2.774, 18.441], [6.487, 4.948, 14.233], [-0.259, 2.614, 16.542], [9.009, 1.208, 14.789], [3.366, -0.285, 14.533], [10.045, 7.74, 16.88], [3.165, 9.272, 18.406], [0.002, -0.069, 14.022], [8.232, 6.499, 14.945], [3.099, 5.524, 17.02]]}, "run_times": ["melt and quench of 2 cells with the learned potential PET-MAD, 64 runs (154 atoms): 1,883 to 4,346 s each on 4 vCPUs (AMD EPYC, Intel Xeon).", "r²SCAN relaxation, 128 runs (154 atoms): 101 to 874 s each on 16 vCPUs (AMD EPYC, Intel Xeon).", "HSE06 single point, 4 runs (154 atoms): 328 to 434 s each on 16 vCPUs (AMD EPYC)."]}